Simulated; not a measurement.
{"material": "amorphous Al₀.₈Ca₀.₂O₁.₂N₀.₁₃ on GaN", "family": "amorphous insulators on GaN and silicon carbide", "design": {"channel": "GaN", "host": "Al", "guest": "Ca", "share": 0.2, "nitrogen": 0.1}, "what": "one cell of amorphous Al₀.₈Ca₀.₂O₁.₂N₀.₁₃", "formula": "Al43Ca11N7O65", "method": "Quenched from the melt with the learned potential PET-MAD, which also gave the vibrations, and relaxed with its cell in r²SCAN (our DFT code). The gap with vibrations is from one snapshot, so its difference from the gap at rest is noisy. A gap is at Γ. It passes over one filled level for every 20 anions, and up to as many empty ones that are spread over fewer than ten atoms. The optical permittivity is from r²SCAN in VASP.", "check_against_measurements": {"summary": "Barriers for holes were compared with 18 photoemission values from three groups, mostly of simple oxides on GaN. A change of insulator within one group's values was 0.63 eV off, against 1.03 eV for predicting no change, but among the metal oxides alone it was hardly better than predicting no change. Barriers for electrons failed the same check (1.6 eV off, no better than no change), and oxynitrides, the interface's own dipole and the other properties are unchecked.", "properties": {"barrier for holes": {"bar": "missed, with an error in a change of 0.63 eV, where 0.5 was allowed and predicting no change gives 1.03", "least_change_taken_as_resolved": "0.65 eV"}}, "failed": {"barrier for electrons": "an error in a change of 1.63 eV, against a bar of 0.50 and 1.60 for predicting no change"}}, "known_limit": "Against 12 measured cases on GaN and SiC, ten of this method's conduction edges were within about 0.8 eV, as often high as low. MgO's was about 3 eV too low, and that of an oxide of Al and Ti 1.5 eV too high. So a change in the barrier for electrons between insulators was no better than predicting none.", "caveats": ["By our own rule, a cell is partly crystallised if its cations' strongest Bragg peak is over half a perfect crystal's. Glassy ones have 0.15 to 0.4 of it, and some lie between.", "The hybrid's gaps of these glasses can miss those of real films by about 2 eV either way. Silica's is 9.9 eV against a measured 8.9 (Afanas'ev and Stesmans, 2000), and MgO's barriers on GaN are 2.3 eV for holes and 0.1 for electrons, against a measured 1.2 and 2.8 (Supardan and colleagues, 2019)."], "quench_ps": 13.8, "partly_crystallised": false, "gap_ev": {"r2scan": 3.642, "hse06": 4.529, "dielectric_dependent_pbe0": 6.227, "dielectric_dependent_pbe0_with_vibrations": 5.863}, "cations": {"Al": {"anions_around": 4.163, "median_bond_angstrom": 1.803}, "Ca": {"anions_around": 5.455, "median_bond_angstrom": 2.407}}, "largest_force_left_ev_angstrom": 0.038, "structure_from_learned_potential": {"lattice_angstrom": [[11.867, 0.0, 0.0], [0.0, 11.867, 0.0], [0.0, 0.0, 11.867]], "sites_fractional": [["Al", 0.5879, 0.2793, 0.0385], ["O", 0.963, 0.1454, 0.0252], ["O", 0.3903, 0.5731, 0.9468], ["O", 0.8598, 0.8, 0.5753], ["O", 0.4055, 0.2701, 0.4093], ["Al", 0.174, 0.1538, 0.2956], ["O", 0.1022, 0.1731, 0.6478], ["Al", 0.2415, 0.3721, 0.1196], ["O", 0.6067, 0.7088, 0.5971], ["Al", 0.0787, 0.9859, 0.4341], ["Al", 0.2628, 0.5898, 0.2472], ["O", 0.164, 0.296, 0.3424], ["O", 0.5433, 0.156, 0.31], ["Al", 0.5041, 0.6662, 0.9046], ["O", 0.5301, 0.1421, 0.5554], ["Al", 0.9696, 0.2831, 0.08], ["Al", 0.1174, 0.2393, 0.5149], ["N", 0.0879, 0.9157, 0.5727], ["Al", 0.6672, 0.1465, 0.227], ["Al", 0.4408, 0.8799, 0.9031], ["Al", 0.6145, 0.0212, 0.5875], ["Al", 0.3185, 0.9742, 0.2994], ["N", 0.6849, 0.9342, 0.4796], ["Ca", 0.5485, 0.5796, 0.1482], ["Al", 0.8398, 0.2337, 0.4245], ["O", 0.1391, 0.6783, 0.2386], ["O", 0.7546, 0.3488, 0.3809], ["Al", 0.7945, 0.1376, 0.682], ["Al", 0.7574, 0.6527, 0.2637], ["O", 0.1796, 0.9152, 0.3332], ["Al", 0.238, 0.2977, 0.8585], ["O", 0.7978, 0.8976, 0.2723], ["O", 0.104, 0.9974, 0.8045], ["O", 0.99, 0.9017, 0.1192], ["O", 0.5016, 0.936, 0.6416], ["O", 0.1041, 0.3191, 0.1402], ["O", 0.8465, 0.2454, 0.7704], ["Al", 0.3092, 0.6483, 0.5443], ["Al", 0.5017, 0.7921, 0.661], ["O", 0.2964, 0.0198, 0.6591], ["Ca", 0.0677, 0.6422, 0.7024], ["O", 0.9505, 0.5364, 0.8078], ["O", 0.6498, 0.0391, 0.131], ["Al", 0.5591, 0.5598, 0.6285], ["Al", 0.3003, 0.439, 0.6374], ["N", 0.8885, 0.6786, 0.1845], ["O", 0.0407, 0.4971, 0.308], ["O", 0.6664, 0.0726, 0.7194], ["O", 0.2537, 0.5092, 0.3759], ["O", 0.9822, 0.2824, 0.4371], ["O", 0.2346, 0.5197, 0.1192], ["O", 0.3007, 0.3559, 0.9852], ["Al", 0.0367, 0.0448, 0.1087], ["Al", 0.7177, 0.7863, 0.5142], ["O", 0.4712, 0.22, 0.0992], ["O", 0.4191, 0.5393, 0.5697], ["O", 0.2014, 0.6932, 0.4489], ["O", 0.6299, 0.6078, 0.967], ["Ca", 0.5951, 0.8952, 0.2564], ["N", 0.4002, 0.9812, 0.426], ["Ca", 0.1138, 0.8375, 0.9866], ["O", 0.0978, 0.3419, 0.8745], ["Al", 0.6212, 0.492, 0.8742], ["Al", 0.2488, 0.6015, 0.9933], ["Ca", 0.0085, 0.1657, 0.8196], ["O", 0.6824, 0.2251, 0.9408], ["Al", 0.2907, 0.3626, 0.3854], ["Ca", 0.6129, 0.3115, 0.5006], ["O", 0.9276, 0.0073, 0.4533], ["Al", 0.9175, 0.7023, 0.4698], ["O", 0.0173, 0.538, 0.0486], ["O", 0.8918, 0.0286, 0.6939], ["O", 0.1594, 0.5842, 0.8807], ["O", 0.3703, 0.7768, 0.5897], ["N", 0.9903, 0.5848, 0.5308], ["O", 0.5363, 0.3979, 0.9557], ["O", 0.2998, 0.9088, 0.9025], ["Ca", 0.8321, 0.561, 0.0097], ["O", 0.3871, 0.9023, 0.187], ["Al", 0.1128, 0.5545, 0.4442], ["Al", 0.9354, 0.934, 0.5912], ["Al", 0.0176, 0.5928, 0.1881], ["Al", 0.1472, 0.0261, 0.6614], ["O", 0.4737, 0.776, 0.0116], ["O", 0.6302, 0.717, 0.2309], ["O", 0.0503, 0.1, 0.243], ["Al", 0.0299, 0.3477, 0.2964], ["Al", 0.7976, 0.9902, 0.3851], ["O", 0.3872, 0.6616, 0.22], ["Al", 0.4198, 0.2289, 0.2417], ["O", 0.6756, 0.2868, 0.1627], ["O", 0.1634, 0.0207, 0.0312], ["Al", 0.3713, 0.7731, 0.1225], ["O", 0.6596, 0.4627, 0.5995], ["O", 0.4909, 0.7775, 0.8053], ["O", 0.9054, 0.325, 0.2131], ["Al", 0.2148, 0.0268, 0.8915], ["Al", 0.0473, 0.4833, 0.9066], ["O", 0.745, 0.4393, 0.8366], ["Al", 0.4533, 0.125, 0.4301], ["O", 0.988, 0.7931, 0.3646], ["N", 0.3097, 0.1186, 0.2415], ["Ca", 0.4432, 0.1152, 0.7469], ["O", 0.7759, 0.6849, 0.4142], ["O", 0.5027, 0.0102, 0.9091], ["Ca", 0.6829, 0.0387, 0.9443], ["O", 0.1567, 0.1123, 0.4411], ["Al", 0.3653, 0.9329, 0.5633], ["Ca", 0.8462, 0.4541, 0.6627], ["Ca", 0.3731, 0.064, 0.0618], ["O", 0.2496, 0.7362, 0.0489], ["Al", 0.7918, 0.3101, 0.8888], ["O", 0.2795, 0.1554, 0.8695], ["O", 0.7782, 0.1294, 0.3291], ["Al", 0.767, 0.3777, 0.2393], ["Al", 0.3989, 0.43, 0.8979], ["O", 0.727, 0.5133, 0.2021], ["O", 0.3438, 0.3613, 0.2296], ["O", 0.7754, 0.2058, 0.5531], ["Al", 0.9142, 0.8257, 0.2222], ["O", 0.2289, 0.3513, 0.5346], ["N", 0.3424, 0.3717, 0.767], ["O", 0.2169, 0.5624, 0.6224], ["O", 0.5329, 0.5615, 0.7789], ["O", 0.8871, 0.3632, 0.9874], ["Al", 0.1343, 0.7773, 0.3497]]}, "structure_after_r2scan": {"lattice_angstrom": [[12.102, -0.308, -0.017], [-0.308, 11.851, -0.093], [-0.017, -0.093, 11.52]], "sites_fractional": [["Al", 0.5985, 0.2811, 0.0342], ["O", 0.9451, 0.1364, 0.0256], ["O", 0.397, 0.5673, 0.9524], ["O", 0.8488, 0.8181, 0.5727], ["O", 0.4034, 0.2743, 0.4133], ["Al", 0.1676, 0.1854, 0.2553], ["O", 0.1185, 0.1678, 0.647], ["Al", 0.2505, 0.3667, 0.1288], ["O", 0.6023, 0.7065, 0.5938], ["Al", 0.0643, 0.0269, 0.3876], ["Al", 0.2646, 0.6089, 0.2496], ["O", 0.1705, 0.3353, 0.3109], ["O", 0.5459, 0.1737, 0.3141], ["Al", 0.5062, 0.6685, 0.9046], ["O", 0.5299, 0.1419, 0.5617], ["Al", 0.9847, 0.2738, 0.0781], ["Al", 0.1272, 0.2424, 0.5202], ["N", 0.0809, 0.9336, 0.5301], ["Al", 0.6587, 0.1421, 0.222], ["Al", 0.436, 0.8838, 0.8894], ["Al", 0.6116, 0.021, 0.5886], ["Al", 0.3057, 0.9911, 0.2867], ["N", 0.6746, 0.9338, 0.4734], ["Ca", 0.5342, 0.5627, 0.1536], ["Al", 0.8482, 0.2218, 0.4251], ["O", 0.143, 0.6845, 0.2337], ["O", 0.7824, 0.3458, 0.3836], ["Al", 0.7985, 0.1371, 0.6813], ["Al", 0.7537, 0.6335, 0.2686], ["O", 0.1671, 0.9242, 0.318], ["Al", 0.2343, 0.2883, 0.8644], ["O", 0.7899, 0.8831, 0.2758], ["O", 0.1013, 0.9799, 0.7797], ["O", 0.9747, 0.8947, 0.134], ["O", 0.4979, 0.9298, 0.6342], ["O", 0.1294, 0.2703, 0.1171], ["O", 0.8549, 0.251, 0.7661], ["Al", 0.3088, 0.632, 0.5149], ["Al", 0.4933, 0.7842, 0.6477], ["O", 0.2958, 0.0056, 0.6398], ["Ca", 0.0825, 0.6403, 0.7447], ["O", 0.9546, 0.5351, 0.8322], ["O", 0.638, 0.0262, 0.1319], ["Al", 0.5576, 0.5561, 0.629], ["Al", 0.299, 0.4394, 0.6402], ["N", 0.8873, 0.6639, 0.1944], ["O", 0.0435, 0.5161, 0.3475], ["O", 0.6787, 0.0593, 0.7214], ["O", 0.2969, 0.5368, 0.3828], ["O", 0.9921, 0.2837, 0.452], ["O", 0.2406, 0.5137, 0.1294], ["O", 0.3084, 0.3477, 0.9902], ["Al", 0.0142, 0.0348, 0.102], ["Al", 0.7099, 0.7886, 0.5096], ["O", 0.4853, 0.2179, 0.0977], ["O", 0.4135, 0.5379, 0.5831], ["O", 0.1837, 0.7024, 0.4619], ["O", 0.6276, 0.6172, 0.9751], ["Ca", 0.5961, 0.8727, 0.2463], ["N", 0.3979, 0.9886, 0.4083], ["Ca", 0.1508, 0.8427, 0.1203], ["O", 0.0952, 0.3224, 0.8812], ["Al", 0.6269, 0.4982, 0.8829], ["Al", 0.2538, 0.5862, 0.9943], ["Ca", 0.0096, 0.1506, 0.8145], ["O", 0.6863, 0.2264, 0.9318], ["Al", 0.3031, 0.3784, 0.382], ["Ca", 0.6272, 0.3084, 0.4938], ["O", 0.9176, 0.0311, 0.4394], ["Al", 0.9033, 0.7042, 0.4875], ["O", 0.0256, 0.5231, 0.0703], ["O", 0.9016, 0.0406, 0.6834], ["O", 0.1681, 0.5424, 0.8832], ["O", 0.3738, 0.7673, 0.558], ["N", 0.9728, 0.6041, 0.5726], ["O", 0.5408, 0.3973, 0.9583], ["O", 0.3011, 0.9144, 0.9036], ["Ca", 0.8473, 0.5601, 0.0143], ["O", 0.3459, 0.9091, 0.1641], ["Al", 0.0932, 0.5779, 0.489], ["Al", 0.9339, 0.9478, 0.5736], ["Al", 0.022, 0.5973, 0.2054], ["Al", 0.1532, 0.0217, 0.6433], ["O", 0.4824, 0.7917, 0.0051], ["O", 0.6297, 0.6941, 0.2402], ["O", 0.0448, 0.093, 0.2431], ["Al", 0.0288, 0.3695, 0.3292], ["Al", 0.7854, 0.991, 0.3774], ["O", 0.3909, 0.6792, 0.2129], ["Al", 0.4252, 0.2356, 0.2387], ["O", 0.6931, 0.2765, 0.1561], ["O", 0.1377, 0.0112, 0.0268], ["Al", 0.373, 0.7781, 0.1053], ["O", 0.6573, 0.4637, 0.5992], ["O", 0.4732, 0.7691, 0.7955], ["O", 0.9311, 0.3322, 0.2163], ["Al", 0.1957, 0.004, 0.8885], ["Al", 0.0432, 0.46, 0.9231], ["O", 0.7498, 0.4444, 0.8548], ["Al", 0.452, 0.133, 0.4318], ["O", 0.9791, 0.7844, 0.3767], ["N", 0.3038, 0.1343, 0.2251], ["Ca", 0.4198, 0.1209, 0.7419], ["O", 0.7694, 0.6753, 0.4236], ["O", 0.4972, 0.0186, 0.8914], ["Ca", 0.6722, 0.0384, 0.935], ["O", 0.1587, 0.1425, 0.4147], ["Al", 0.3727, 0.9254, 0.5447], ["Ca", 0.8447, 0.4733, 0.6733], ["Ca", 0.3661, 0.0754, 0.0413], ["O", 0.2574, 0.7269, 0.0273], ["Al", 0.8006, 0.3119, 0.8888], ["O", 0.2624, 0.1424, 0.8693], ["O", 0.7731, 0.1276, 0.3189], ["Al", 0.7849, 0.3693, 0.2361], ["Al", 0.4041, 0.4235, 0.8993], ["O", 0.7264, 0.4957, 0.2018], ["O", 0.3677, 0.3727, 0.2287], ["O", 0.7704, 0.1953, 0.5485], ["Al", 0.9059, 0.8118, 0.2365], ["O", 0.2326, 0.3541, 0.5265], ["N", 0.3383, 0.363, 0.767], ["O", 0.2046, 0.5539, 0.6059], ["O", 0.5407, 0.5596, 0.7825], ["O", 0.9054, 0.3582, 0.9865], ["Al", 0.1169, 0.8228, 0.4219]]}, "run_times": ["r²SCAN and HSE06 on the channel's crystal in our DFT code (4 atoms): 11 s on 16 vCPUs (Intel Xeon).", "melt, quench and vibrations of the glass with PET-MAD, 6 runs (126 atoms): 2,311 to 3,061 s each on 4 vCPUs (AMD EPYC).", "r²SCAN relaxation of the glass in our DFT code, 6 runs (126 atoms): 207 to 942 s each on 16 vCPUs (Intel Xeon).", "levels of the glass in our DFT code, once with HSE06 and twice with dielectric-dependent PBE0, 6 runs (126 atoms): 254 to 383 s each on 16 vCPUs (Intel Xeon).", "melt and quench of the insulator on the channel with PET-MAD, 10 runs (305 atoms): 667 to 3,592 s each on 16 vCPUs (AMD EPYC, Intel Xeon).", "r²SCAN relaxation of the stack in our DFT code, 10 runs (395 atoms): 414 to 1,340 s each on 16 vCPUs (Intel Xeon)."]}